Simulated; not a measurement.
{"formula": "CuInCr4S8", "space_group": "F-43m", "property": "band gap", "method": {"name": "HSE06, without phonons or spin–orbit coupling", "program": "dft", "known_error": "In our tests on 44 magnetic insulators of 3d metals, HSE06 missed the measured gap, mostly an edge of absorption, by 0.7 eV on average, and was usually too wide."}, "notes": ["Whether the gap is direct is judged in the zone of the magnetic cell, which is twice as large as the crystal's primitive cell and folds its bands.", "HSE06 can open a false gap in a magnetic chalcogenide, pnictide or intermetallic compound of V, Cr, Fe, Co or Ni that is really a metal, or make a real gap far too wide: in one of our tests three times the measured one.", "HSE06 with spin–orbit coupling isn't set up here for magnets.", "Spin–orbit coupling, which is left out, may change this gap.", "The remaining notes are on the crystal's structure and ground state.", "r²SCAN can choose the wrong magnetic order, or give one to a crystal that really has none."], "caution": "The crystal's structure or ground state is in some doubt; see the notes after the results.", "structure": {"cell": {"a": 10.073}, "sites": [["Cu", "4a", 0, 0, 0], ["In", "4c", 0.25, 0.25, 0.25], ["Cr", "16e", 0.6304, 0.6304, 0.6304], ["S", "16e", 0.3897, 0.3897, 0.3897], ["S", "16e", 0.8676, 0.8676, 0.8676]], "relaxed_in": "r²SCAN", "starting_structure": "a calculated one from the Materials Cloud three-dimensional crystals database, as copied in the data set Massive Atomic Diversity"}, "values": {"band_gap_eV": 1.84, "gap_type": "direct", "least_direct_gap_eV": 1.84, "band_gap_with_spin_orbit_eV": null}, "ground_state": {"method": "r²SCAN", "program": "dft", "energy_above_hull_meV_per_atom": 0, "band_gap_eV": 1.13, "magnetic_order": "antiferromagnetic"}, "notes_on_the_results": {"notes": ["The remaining notes are on the crystal's structure and ground state.", "In its magnetic order, a distortion strains the crystal by up to 0.3% and shifts atoms by up to 0.01 Å, which is averaged out in the structure that is given."]}, "run_times": {"this_property": ["HSE06 single point with band energies (28 atoms, 18 k-points, bands at 1 k-point, spin-polarised): 4.0 min on 16 vCPUs (AMD EPYC)."]}}